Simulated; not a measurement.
{"formula": "MoSeS3Cl", "space_group": "P-1", "property": "Bader charges", "method": {"name": "r²SCAN+rVV10, with Bader's analysis of the density", "program": "our DFT code", "known_error": "In our tests on over 100 crystals, our DFT code's and VASP's mean charges of an element differed by 0.01 e in the median, and by about 0.3 e at most, in perchlorates, where our DFT code's match a calculation with all the electrons."}, "notes": ["Sites are numbered by element in the order of the structure's list, and are given only where an element's atoms differ by 0.05 e or more.", "A Bader charge is not an oxidation state: in a salt it's usually smaller, and in an alloy it also counts how the atoms share the space.", "Our own script averages the atoms' charges, and gives any maximum of the density on a bond between two like atoms of a non-metal or metalloid to those atoms.", "The remaining notes are on the crystal's structure and ground state.", "The gap in r²SCAN+rVV10 is typically 20 to 30% too narrow, by our tests."], "structure": {"cell": {"a": 6.158, "b": 7.326, "c": 7.001, "alpha": 112.76, "beta": 100.2, "gamma": 104.76}, "sites": [["Mo", "2i", 0.2237, 0.4991, 0.0001], ["Se", "2i", 0.1327, 0.7115, 0.3394], ["S", "2i", 0.0205, 0.6696, 0.8394], ["S", "2i", 0.4002, 0.2118, 0.9314], ["S", "2i", 0.4654, 0.547, 0.7624], ["Cl", "2i", 0.256, 0.0779, 0.3896]], "relaxed_in": "r²SCAN+rVV10", "starting_structure": "a calculated one from the Open Quantum Materials Database"}, "values": {"mean_charges_e": {"Mo": 1.4, "Se": 0.1, "S": -0.33, "Cl": -0.52}, "charges_of_unlike_sites_e": {"S1": -0.52, "S2": -0.23, "S3": -0.24}, "mean_basin_volumes_Å3": {"Mo": 12.0, "Se": 23.6, "S": 23.3, "Cl": 28.5}}, "ground_state": {"method": "r²SCAN+rVV10", "program": "our DFT code", "energy_above_hull_meV_per_atom": 53, "magnetic_order": "none"}, "run_times": {"this_property": ["Our DFT code, r²SCAN+rVV10 single point with Bader charges (12 atoms, 150 k-points): 20 s on 16 vCPUs (Intel Xeon)."]}}